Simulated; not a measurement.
{"formula": "Cs2SnGeI6", "space_group": "Fm-3m", "property": "band gap", "method": {"name": "HSE06, without phonons or spin–orbit coupling, but for the values that name the coupling", "program": "dft", "known_error": "In our tests on 31 oxides and halides of Zn, Cd, Ga, In, Ge, Sn or Sb, HSE06's gap was nearly always narrower than the measured one, by 0.55 eV on average."}, "notes": ["The change that spin–orbit coupling makes to the gap is from HSE06 made self-consistent with it.", "If this is a halide perovskite, its gap with the coupling is far too narrow: in our tests by 0.5 eV with germanium, and in static cubic cells by 1.1 to 2.1 with tin and 1.5 with lead.", "The remaining notes are on the crystal's structure and ground state.", "The ground state's two gaps alone don't show whether spin–orbit coupling has inverted the bands."], "caution": "Some of these results are doubtful; see the notes after them.", "structure": {"cell": {"a": 12.025}, "sites": [["Cs", "8c", 0.25, 0.25, 0.25], ["Sn", "4a", 0, 0, 0], ["Ge", "4b", 0.5, 0.5, 0.5], ["I", "24e", 0.2555, 0, 0]], "relaxed_in": "r²SCAN+rVV10", "starting_structure": "a calculated one from the Alexandria database"}, "values": {"band_gap_eV": 0.6, "gap_type": "direct", "valence_top_at": "Γ", "conduction_bottom_at": "Γ", "least_direct_gap_eV": 0.6, "band_gap_with_spin_orbit_eV": 0.26, "least_direct_gap_with_spin_orbit_eV": 0.26}, "measured": ["Measured on Cs2SnGeI6 (alloy, R3m): band gap 1.5 eV (film, optical absorption)."], "ground_state": {"method": "r²SCAN+rVV10", "program": "dft", "energy_above_hull_meV_per_atom": 16, "band_gap_eV": 0.36, "band_gap_with_spin_orbit_eV": 0.06, "magnetic_order": "none"}, "notes_on_the_results": {"notes": ["In so narrow a gap the coupling may have inverted the bands, which this calculation doesn't check."]}, "run_times": {"this_property": ["HSE06 single point, 2 runs (10 atoms): 15 s (16 k-points) and 23 s (4×4×4 k-mesh) on 16 vCPUs (Intel Xeon).", "HSE06 single point with band energies (10 atoms, 3×3×3 k-mesh, bands at 1 k-point): 15 s on 16 vCPUs (Intel Xeon).", "HSE06+SOC single point (10 atoms, 3×3×3 k-mesh): 3.1 min on 16 vCPUs (Intel Xeon).", "HSE06+SOC single point with band energies, 3 runs (10 atoms, 3×3×3 k-mesh, bands at 2 k-points): 2.2 to 3.3 min each on 32 vCPUs (Intel Xeon), summing to 7.9 min.", "Together these used 5.3 vCPU-hours."]}}